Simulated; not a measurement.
{"molecule": "RuEt", "what": "How ethylruthenium ionises, takes up an electron and breaks into ions, in the gas", "formula": "C2H5Ru", "ligands": {"Et": "ethyl"}, "about": "Each species is calculated as one molecule in vacuum, in its lowest form found. Molecules are chosen to fill series, and some have never been made.", "series": ["The ions of MEt, in the gas", "The ions of RuX, in the gas", "The ions of RuEt(CO)ₙ, in the gas", "Ions by the loss of Et from MEt, in the gas", "Ions by the loss of X from RuX, in the gas", "Ions by the loss of Et from RuEt(CO)ₙ, in the gas"], "method": {"program": "PySCF 2.15.1, with density fitting. Our own code converges most of its orbitals, by direct minimisation, moves the atoms, and does some of its sums in a faster order.", "structures": "Relaxed in ωB97X-D3(BJ) and def2-TZVP (def2-SVP on C and H past 12 atoms), with core potentials beyond Kr, and with diffuse s and p functions for an anion. Differences of its forces gave the harmonic vibrations. Hirshfeld's charges and spins rest on spherical, spin-restricted Hartree–Fock atoms in their ground configurations, with fractional fillings.", "search": "A neutral's shapes, conformers and spins were searched with the learned potential OrbMol-v2, and then with DFT. Each ion was relaxed in its likely spins, first in def2-SVP, from the neutral's structure, from forms that the potential proposed and, with up to 8 atoms, from stretched and bent ones. It's the lowest form that any start reached, even if its bonds changed. Other isomers weren't searched for, and may lie lower.", "energies": "Differences of single points on those structures, with all electrons and scalar relativity (X2C), in x2c-TZVPPall with diffuse s, p and d functions (on H, x2c-TZVPall with a diffuse s). Each electronic state is the lowest found in ωB97X-D3(BJ), and the other methods start from it. Open shells are unrestricted, and so is a singlet where that was found to lower it. The main method is ωB97M-V, whose VV10 term is added after convergence, and B2GP-PLYP is a double hybrid. Each species has the spin that is lowest in ωB97M-V, unless all three other functionals put another lower. PBE0, and r²SCAN more so, tend to spread a hole or an extra electron too widely, which makes such ions too stable. An anion counts only if it holds its electron, in ωB97M-V and at its own structure, since the energy of one that doesn't depends on the basis.", "CCSD(T)": "On BHandHLYP's determinant of the same state, in x2c-QZVPPall with diffuse s to f functions (on H, x2c-TZVPPall with diffuse s and p). The empty orbitals are cut to the natural ones with fillings over about 10⁻⁴, and MP2 adds the rest. The valence is correlated, with the outer core of groups 1 to 12 and the filled d shell of groups 13 and 14. It isn't extrapolated to a complete basis.", "shared_terms": "Every method's value includes the same spin–orbit shift, from two-component X2C with Boettger's screening, in a split-valence basis, with 30% exact and 70% non-collinear Slater exchange, whose spin part is scaled where a transition metal's spin would otherwise change. In tests that scaling itself lowered a state by up to 0.14 eV (2% of an ionisation energy), and which states had it isn't recorded. The shift can also miss much of a degenerate level's lowering, which matters most in small radicals of heavy metals. Adiabatic values and thresholds are for 0 K, with the same unscaled zero-point energies. Vertical ones have none. An affinity is positive where the anion lies below the neutral.", "neutrals_whose_search_was_refined_in_PBE0-D3(BJ)_in_dft": ["C2H5"]}, "checks_against_measurements": ["On 24 measured vertical ionisation energies of transition metals' compounds (d⁰ and d¹⁰ halides and oxides, metallocenes and two carbonyls), ωB97M-V is off by a mean of 0.22 eV (2.3%), which passes the limit of 5% that was set beforehand, as do its trends. It had no case like this one, so this counts as unchecked.", "On 23 measured adiabatic ionisation energies of transition metals' compounds (small oxides, carbonyls, Cp compounds and three monofluorides), ωB97M-V is off by a mean of 0.22 eV (2.9%), which passes the limit of 5% that was set beforehand, as do its trends. It had no case like this one, so this counts as unchecked.", "On 36 measured adiabatic electron affinities of transition metals' compounds (mostly oxides and carbonyls, with only two halides), ωB97M-V is off by a mean of 0.20 eV (9.8%), which passes the limit of 12% that was set beforehand, as do its trends. It had no case like this one, so this counts as unchecked.", "On 14 measured vertical detachment energies (two thirds of them of metal halides' closed-shell anions), ωB97M-V is off by a mean of 0.13 eV (2.7%), but that is too few to judge. It gave no value for 1 more. Its mean signed error is -2.0%, and its largest is 0.22 eV. Its differences between related molecules are 17% off, and 5 of the 5 that are clearly not zero have the right sign. The other methods' mean errors are PBE0-D3(BJ) 11.1% on 14, r²SCAN-D4 15.0% on 14, B2GP-PLYP-D3(BJ) 5.4% on 14, CCSD(T) 1.2% on 14.", "On 16 measured thresholds of dissociative ionisation (of halomethanes, three hydrides and three carbonyls), ωB97M-V is off by a mean of 0.25 eV (2.1%), which passes the limit of 3% that was set beforehand, as do its trends. It had no case like this one, so this counts as unchecked.", "Vertical affinities and the other thresholds have no check of their own."], "check_of_the_search": "120 of these molecules, of up to 25 atoms, were drawn at random and calculated again from other starts, with twice the search. Of 63 main-group ones, 59 kept their ionisation energies and adiabatic affinity within 0.05 eV (about 0.5% of an ionisation energy), and in 1 a value changed by over 0.2 eV or only one search found the ion. Of 57 with a transition metal, 54 kept their ionisation energies and adiabatic affinity within 0.05 eV (about 0.5% of an ionisation energy), and in none a value changed by over 0.2 eV or only one search found the ion.", "check_in_a_second_code": "Psi4 1.11 repeated ωB97M-V's single points for 56 small molecules drawn at random, from its own first guess and with no search for the electronic state. Of 99 adiabatic ionisation energies and affinities, 88 agree within 0.02 eV (about 0.2% of an ionisation energy, or 1% of an affinity), and 9 differ by over 0.1 eV. In 8 of those Psi4's total energies are the higher, as they would be if it stopped in a higher state. The median difference is 0.3 meV. ", "doubts": ["One determinant may give only part of the spin–orbit lowering of the free Ru, so thresholds that produce it may be too high.", "One determinant may give only part of the spin–orbit lowering of the free Ru⁺, so thresholds that produce it may be too high.", "One determinant may give only part of the spin–orbit lowering of the free Ru⁻, so thresholds that produce it may be too high.", "Some of these results are doubtful; see the notes after them."], "ionisation": {"vertical_ionisation_energy": {"eV": {"ωB97M-V": 7.31, "PBE0-D3(BJ)": 7.26, "r²SCAN-D4": 7.26, "B2GP-PLYP-D3(BJ)": 7.26, "CCSD(T)": 7.27}, "agreement": "They agree on its sign, and span 0.05 eV (1% of ωB97M-V's).", "of_which_eV": {"spin–orbit": -0.01}}, "adiabatic_ionisation_energy": {"the_ion_is": "rearranged", "eV": {"ωB97M-V": 6.53, "PBE0-D3(BJ)": 6.7, "r²SCAN-D4": 6.75, "B2GP-PLYP-D3(BJ)": 6.72, "CCSD(T)": 6.7}, "agreement": "They agree on its sign, and span 0.22 eV (3% of ωB97M-V's).", "of_which_eV": {"zero-point": -0.01, "spin–orbit": 0.01}}, "the_ion's_relaxation_from_the_neutral's_structure_in_ωB97M-V_eV": -0.79, "the_orbital_that_is_emptied_in_ωB97M-V": {"percent_on": {"Ru 4d": 98}, "rms_radius_Å": 1.1, "without_that_electron_it_is_a": "quintet"}, "notes": ["RuEt⁺ has 1 new Ru–C contact at a bonding distance (2.28 Å) and 1 new Ru–H contact at a bonding distance (1.75 Å).", "A spectrum is unlikely to show the adiabatic value, since that form is so unlike the neutral, and a barrier may lie between them.", "In the search's def2-SVP, the lowest form with the neutral's bonds is a quintet 0.7 eV higher, which may not be a minimum."]}, "attachment": {"vertical_electron_affinity": {"eV": {"ωB97M-V": 0.66, "PBE0-D3(BJ)": 0.59, "r²SCAN-D4": 0.71, "B2GP-PLYP-D3(BJ)": 0.54, "CCSD(T)": 0.8}, "agreement": "They agree on its sign, and span 0.26 eV (39% of ωB97M-V's).", "of_which_eV": {"spin–orbit": 0.0}}, "adiabatic_electron_affinity": {"eV": {"ωB97M-V": 0.68, "PBE0-D3(BJ)": 0.61, "r²SCAN-D4": 0.73, "B2GP-PLYP-D3(BJ)": 0.56, "CCSD(T)": 0.83}, "agreement": "They agree on its sign, and span 0.27 eV (40% of ωB97M-V's).", "of_which_eV": {"zero-point": 0.02, "spin–orbit": 0.0}}, "anion's_vertical_detachment_energy": {"eV": {"ωB97M-V": 0.67, "PBE0-D3(BJ)": 0.6, "r²SCAN-D4": 0.72, "B2GP-PLYP-D3(BJ)": 0.55, "CCSD(T)": 0.81}, "agreement": "They agree on its sign, and span 0.26 eV (39% of ωB97M-V's).", "of_which_eV": {"spin–orbit": 0.0}}, "the_ion's_relaxation_from_the_neutral's_structure_in_ωB97M-V_eV": -0.01, "the_extra_electron's_orbital_in_the_relaxed_anion_in_ωB97M-V": {"percent_on": {"Ru 5s": 80, "Ru 4d": 13, "beyond the free atoms' filled and partly filled shells": 5}, "rms_radius_Å": 2.5, "without_that_electron_it_is_a": "quartet"}}, "breaking": {"a_threshold_is": "The least energy that an electron has to bring, for two parts at rest in their lowest forms. An ion can appear later than that, since no barrier or rate of breaking is calculated, and attachment happens only at the molecule's resonances, which aren't calculated either. A negative threshold means that the step gives out energy. To break a bond into neutrals or an ion pair, an electron usually has to excite the molecule first, which can take several eV more than the energy given. Only the breaks that are listed were calculated, and another, such as one within a ligand or the loss of H2 or HX, may need less.", "breaks": [{"parts": [{"species": "Ru", "name": "ruthenium atom", "spins": {"Ru": "quintet", "Ru⁺": "quartet", "Ru⁻": "quartet"}, "in_ωB97M-V_eV": {"adiabatic ionisation energy": 6.88, "adiabatic electron affinity": 0.95}}, {"species": "C2H5", "name": "ethyl radical", "spins": {"C2H5": "doublet", "C2H5⁺": "singlet", "C2H5⁻": "singlet"}, "in_ωB97M-V_eV": {"adiabatic ionisation energy": 7.99, "adiabatic electron affinity": -0.24}}], "thresholds": [{"bond dissociation energy at 0 K": "RuEt → Ru + C2H5", "eV": {"ωB97M-V": 2.15, "PBE0-D3(BJ)": 2.05, "r²SCAN-D4": 2.09, "B2GP-PLYP-D3(BJ)": 2.09, "CCSD(T)": 2.11}, "agreement": "They agree on its sign, and span 0.10 eV (5% of ωB97M-V's).", "of_which_eV": {"zero-point": -0.1, "spin–orbit": 0.0}}, {"dissociative ionisation": "e⁻ + RuEt → Ru⁺ + C2H5 + 2 e⁻", "eV": {"ωB97M-V": 9.03, "PBE0-D3(BJ)": 9.36, "r²SCAN-D4": 9.6, "B2GP-PLYP-D3(BJ)": 9.24, "CCSD(T)": 9.32}, "agreement": "They agree on its sign, and span 0.57 eV (6% of ωB97M-V's).", "of_which_eV": {"zero-point": -0.1, "spin–orbit": -0.15}, "dissociation_energy_of_RuEt⁺_into_these_in_ωB97M-V_eV": 2.49}, {"dissociative ionisation": "e⁻ + RuEt → Ru + C2H5⁺ + 2 e⁻", "eV": {"ωB97M-V": 10.14, "PBE0-D3(BJ)": 10.22, "r²SCAN-D4": 10.38, "B2GP-PLYP-D3(BJ)": 10.18, "CCSD(T)": 10.2}, "agreement": "They agree on its sign, and span 0.24 eV (2% of ωB97M-V's).", "of_which_eV": {"zero-point": -0.06, "spin–orbit": 0.0}, "dissociation_energy_of_RuEt⁺_into_these_in_ωB97M-V_eV": 3.61}, {"dissociative attachment": "e⁻ + RuEt → Ru⁻ + C2H5", "eV": {"ωB97M-V": 1.2, "PBE0-D3(BJ)": 1.28, "r²SCAN-D4": 1.25, "B2GP-PLYP-D3(BJ)": 1.23, "CCSD(T)": 1.08}, "agreement": "They agree on its sign, and span 0.20 eV (17% of ωB97M-V's).", "of_which_eV": {"zero-point": -0.1, "spin–orbit": -0.01}, "dissociation_energy_of_RuEt⁻_into_these_in_ωB97M-V_eV": 1.88}, {"dissociative attachment": "e⁻ + RuEt → Ru + C2H5⁻", "eV": {"ωB97M-V": 2.39, "PBE0-D3(BJ)": 2.44, "r²SCAN-D4": 2.53, "B2GP-PLYP-D3(BJ)": 2.43, "CCSD(T)": 2.33}, "agreement": "They agree on its sign, and span 0.20 eV (8% of ωB97M-V's).", "of_which_eV": {"zero-point": -0.14, "spin–orbit": 0.0}, "dissociation_energy_of_RuEt⁻_into_these_in_ωB97M-V_eV": 3.07}, {"ion pair": "e⁻ + RuEt → Ru⁻ + C2H5⁺ + e⁻", "eV": {"ωB97M-V": 9.19, "PBE0-D3(BJ)": 9.44, "r²SCAN-D4": 9.54, "B2GP-PLYP-D3(BJ)": 9.32, "CCSD(T)": 9.17}, "agreement": "They agree on its sign, and span 0.37 eV (4% of ωB97M-V's).", "of_which_eV": {"zero-point": -0.06, "spin–orbit": -0.01}}]}], "notes": ["In ωB97M-V the lowest dissociative ionisation here is e⁻ + RuEt → Ru⁺ + C2H5 + 2 e⁻, at 9.03 eV. It's the lowest in the other methods too.", "In ωB97M-V the lowest dissociative attachment here is e⁻ + RuEt → Ru⁻ + C2H5, at 1.20 eV. It's the lowest in the other methods too."]}, "structures": [{"species": "RuEt", "spin": "quartet", "⟨S²⟩_in_ωB97M-V": 3.76, "spins_relaxed": ["doublet", "quartet", "sextet"], "starts_relaxed": {"by the learned potential": 42, "by DFT": 15}, "in_ωB97X-D3(BJ)": {"parts": [{"part": "Ru", "count": 1, "Hirshfeld_charge_e": 0.22, "Hirshfeld_spin": 2.92}, {"part": "Et", "count": 1, "distances_Å": {"Ru–C": 2.028}, "Hirshfeld_charge_e": -0.22, "Hirshfeld_spin": 0.09}], "zero_point_energy_eV": 1.725, "harmonic_wavenumbers_cm⁻¹": "174 196 491 535 885 927 1023 1208 1248 1409 1450 1500 1502 2999 3032 3039 3090 3114", "atoms_Å": "Ru 0.000 0.000 0.000; C 0.838 0.726 -2.779; C 0.669 1.324 -1.383; H -0.108 0.333 -3.164; H 1.560 -0.096 -2.778; H 1.197 1.471 -3.501; H -0.045 2.161 -1.402; H 1.624 1.727 -1.014"}}, {"species": "RuEt⁺", "spin": "triplet", "⟨S²⟩_in_ωB97M-V": 2.02, "spins_relaxed": ["singlet", "triplet", "quintet"], "electronic_energies_of_other_low_spins_over_this_one_eV": {"singlet": {"ωB97M-V": 0.37, "PBE0-D3(BJ)": 0.4, "r²SCAN-D4": 0.41, "B2GP-PLYP-D3(BJ)": 0.36, "note": "This is a mixture of spins (⟨S²⟩ is 0.99 in ωB97M-V), so the pure singlet's gap may differ much. It's probably about twice as large."}}, "starts_relaxed": {"by the learned potential": 34, "by DFT": 9}, "in_ωB97X-D3(BJ)": {"parts": [{"part": "Ru", "count": 1, "Hirshfeld_charge_e": 0.74, "Hirshfeld_spin": 1.99}, {"part": "Et", "count": 1, "distances_Å": {"Ru–C": 2.002}, "Hirshfeld_charge_e": 0.26, "Hirshfeld_spin": 0.01}], "zero_point_energy_eV": 1.719, "harmonic_wavenumbers_cm⁻¹": "344 421 535 659 865 954 1114 1129 1148 1296 1460 1503 1704 1973 3101 3134 3180 3217", "atoms_Å": "Ru 0.000 0.000 0.000; C -0.067 1.062 -2.022; C -0.169 1.835 -0.782; H -0.962 1.015 -2.640; H 0.045 -0.126 -1.745; H 0.843 1.196 -2.603; H -1.136 2.273 -0.531; H 0.680 2.456 -0.495"}}, {"species": "RuEt⁻", "spin": "triplet", "⟨S²⟩_in_ωB97M-V": 2.23, "spins_relaxed": ["singlet", "triplet", "quintet"], "electronic_energies_of_other_low_spins_over_this_one_eV": {"quintet": {"ωB97M-V": 0.42, "PBE0-D3(BJ)": 0.42, "r²SCAN-D4": 0.49, "B2GP-PLYP-D3(BJ)": 0.28}, "singlet": {"ωB97M-V": 0.51, "PBE0-D3(BJ)": 0.53, "r²SCAN-D4": 0.54, "B2GP-PLYP-D3(BJ)": 0.38, "note": "This is a mixture of spins (⟨S²⟩ is 1.00 in ωB97M-V), so the pure singlet's gap may differ much. It's probably about twice as large."}}, "starts_relaxed": {"by the learned potential": 30, "by DFT": 9}, "in_ωB97X-D3(BJ)": {"parts": [{"part": "Ru", "count": 1, "Hirshfeld_charge_e": -0.56, "Hirshfeld_spin": 1.98}, {"part": "Et", "count": 1, "distances_Å": {"Ru–C": 2.034}, "Hirshfeld_charge_e": -0.44, "Hirshfeld_spin": 0.03}], "zero_point_energy_eV": 1.705, "harmonic_wavenumbers_cm⁻¹": "194 196 471 538 877 922 1009 1183 1244 1386 1445 1490 1499 2944 2970 2978 3063 3097", "atoms_Å": "Ru 0.000 0.000 0.000; C 0.811 0.780 -2.820; C 0.653 1.328 -1.395; H -0.138 0.390 -3.202; H 1.526 -0.049 -2.848; H 1.165 1.543 -3.534; H -0.053 2.177 -1.402; H 1.619 1.732 -1.045"}}], "notes_on_the_results": {"doubts": ["One start of RuEt rearranged or fell apart, and ended 0.5 eV lower in the search's def2-SVP. The values are for the intact form.", "In ωB97M-V, RuEt⁻ is a mixture of spins (⟨S²⟩ is 2.23, against 2.00 for a pure triplet), and no energy is corrected for that.", "In ωB97M-V, RuEt⁻ at the neutral's structure is a mixture of spins (⟨S²⟩ is 2.21, against 2.00 for a pure triplet), and no energy is corrected for that."]}, "run_times": ["search over shapes, conformers and spins, with the learned potential OrbMol-v2 (8 atoms): 22 s on 4 vCPUs (Intel Xeon).", "ωB97X-D3(BJ) relaxations of a neutral species, with its vibrations, and its single points in four functionals and with spin–orbit coupling, and its ions at that structure, its Hartree–Fock orbitals and its dipole in small fields, in PySCF, 3 runs (1 to 8 atoms): 108 to 1,005 s each on 4 vCPUs (AMD EPYC, Intel Xeon).", "CCSD(T) in a quadruple-zeta basis, in PySCF, 6 runs (8 atoms): 226 to 674 s each on 8 vCPUs (AMD EPYC, Intel Xeon).", "search over the ions' shapes, conformers and spins, with the learned potential OrbMol-v2, 2 runs (7 to 8 atoms): 35 to 40 s each on 4 vCPUs (AMD EPYC).", "ωB97X-D3(BJ) relaxations of a cation, with its vibrations, and its single points in four functionals and with spin–orbit coupling, in PySCF, 3 runs (1 to 8 atoms): 83 to 673 s each on 4 vCPUs (AMD EPYC).", "ωB97X-D3(BJ) relaxations of an anion, with its vibrations, and its single points in four functionals and with spin–orbit coupling, in PySCF, 3 runs (1 to 8 atoms): 84 to 1,152 s each on 4 vCPUs (AMD EPYC, Intel Xeon).", "CCSD(T) in a quadruple-zeta basis, in PySCF, 6 runs (1 to 7 atoms): 15 to 47 s each on 4 vCPUs (AMD EPYC)."]}